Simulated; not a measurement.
{"material": "A free film of monoclinic (P2₁/c) Hf0.5Zr0.5O2 with (100) faces, 6 layers of cations thick, at -1.5% biaxial strain, bare", "series": ["A free film of monoclinic (P2₁/c) Hf0.5Zr0.5O2 with (100) faces, 6 layers of cations thick, bare. What changes is the strain.", "A free film of Hf0.5Zr0.5O2 with faces that come from the fluorite cube's {100}, 6 layers of cations thick, at -1.5% biaxial strain, bare. What changes is the phase and its face.", "A free film of a compound in the phase monoclinic (P2₁/c) with (100) faces, 6 layers of cations thick, at -1.5% biaxial strain, bare. What changes is the compound."], "method": "Plane-wave PAW DFT in VASP 6.6.1, with static nuclei and a 600 eV cutoff, on a neutral periodic film of Zr6Hf6O24 with 14 Å of vacuum and a dipole correction. It was cut from the crystal's r²SCAN+rVV10 structure (indexed on a cell of 5.107, 5.209 and 5.268 Å at 90.0°, 99.2° and 90.0°), with a face of 5.131 × 5.189 Å at 90.0°. Hf and Zr fill alternate planes, which cross the film. Energies are on a 2×2 k-mesh that is shifted off Γ. Levels are on a 2×2 one with Γ, which can miss a band's edge, and so are HSE06's energies, as differences from r²SCAN+rVV10's. One-shot HSE06 is HSE06's energy and levels on r²SCAN+rVV10's orbitals, without self-consistency. There is no vibrational energy, substrate or electrode. The learned potential PET-MAD, with an electrostatic term of ours, relaxed 182 arrangements of a face on 1 cut between the layers of cations, with the inside held, and then 20 whole films. It also relaxed 4 starts made from the forms that like films take at another thickness or strain, in a smaller cell or in a like compound, or from its own with Hf and Zr exchanged. With steps from PET-MAD, r²SCAN+rVV10 relaxed 3 structures, and this is the lowest that keeps the phase. The others ended +0.10 and +0.21 eV from it. No larger cell was searched, and no other phase unless this film or a like one fell into it. Every atom was free, with no symmetry. The other functionals' values are single points on that structure and on its crystal's. By our own marks, a film keeps its phase if at most a twentieth of its middle layers' bonds break, as few are new, and as vectors they lie within 0.42 Å of the crystal's on average. A bond that moves by over 1.2 Å counts as broken.", "known_errors": ["r²SCAN+rVV10's bare surface energies, as means over Wulff shapes, against 17 measured on oxides, nearly all by calorimetry on powders: 28% off on average (our mark is 25%), and 7 are too large in size; the changes between them are 79% off (mark 50%), and 37 of 49 go the right way. This missed our marks. The measurements disagree too: monoclinic ZrO2 has 3.45 J/m² by its heat of solution (Radha et al., 2009), and 1.93 by that of adsorbing water (Drazin and Castro, 2015).", "r²SCAN+rVV10's shifts of the outer atoms, against 18 from diffraction on TiO2, Al2O3, MgO and ZnO: 64% off on average (our mark is 40%), and 12 are too large in size; 16 of 18 have the right sign. This missed our marks.", "The crystals' ionisation energies in HSE06, one-shot or self-consistent, against 9 from photoemission on oxides and GaN: 7% off on average (our mark is 10%), and 3 are too large in size; the changes between them are 71% off (mark 50%), and 24 of 27 go the right way. This missed our marks.", "A search with twice the effort, from another seed, found a lower form, by over 0.02 J/m², in 0 of 40 bare films that keep their phase. The largest gain was 0.00 J/m², or 0% of their mean surface energy.", "The records give the forms so found, but a film with no such start may have missed as much.", "In PBEsol, Quantum ESPRESSO's energies for each area differ from VASP's by 1.1% on average, in 82 of our bare films.", "On average over the 306 of our bare Hf0.5Zr0.5O2 films that had both, one-shot HSE06 differs from self-consistent HSE06 by 0.2% in the energy for each area, +0.05 eV (+0.6%) in the ionisation energy and +0.13 eV (+2.4%) in the gap."], "thickness_at_the_crystal's_density_nm": 1.53, "r²SCAN+rVV10_phase": "Of the 40 bonds that its middle has as cut, it has broken 0, and it has made 0 new. As vectors they lie 0.03 Å from the crystal's. The coordination there is 6.8. So it keeps its phase.", "energies": {"about": "The film's energy over that of its crystal under the same strain, for the area of its two faces, so it's their mean.", "surface_energy_J_per_m2": {"r²SCAN+rVV10": 2.121, "r²SCAN": 1.885, "PBEsol": 1.746, "LDA": 1.975, "one-shot HSE06": 1.764, "HSE06": 1.76, "spread_as_percent_of_the_main_value": 18}, "the_compound's_usual_phase": "monoclinic (P2₁/c)", "the_film's_energy_over_that_phase's_crystal_meV_per_cation": {"r²SCAN+rVV10": 606.7, "r²SCAN": 548.2, "PBEsol": 501.5, "LDA": 546.5, "one-shot HSE06": 509.1, "HSE06": 508.1}, "its_own_crystal's_part_of_that_meV_per_cation": {"r²SCAN+rVV10": 19.3, "r²SCAN": 26.2, "PBEsol": 17.8, "LDA": -0.4, "one-shot HSE06": 20.4, "HSE06": 20.6}}, "r²SCAN+rVV10_stress": {"about": "The film's stress beyond its crystal's, as the mean of its two faces. It's positive where a face would shrink, and x is along the cell's first axis.", "surface_stress_N_per_m": {"xx": 1.57, "yy": -0.86, "xy": 0.0}, "the_crystal's_own_GPa": {"xx": -7.21, "yy": -4.58, "xy": -0.02}}, "levels_eV": {"the_top's_vacuum_over_the_bottom's": {"r²SCAN+rVV10": 0.0, "r²SCAN": 0.0, "PBEsol": 0.0, "LDA": 0.0, "HSE06": 0.0}, "about_the_edges": "Against the vacuum beside each face. The film's own edges are its last filled and first empty levels, wherever in the film they lie. The crystal's edges are those of the bulk, placed by the mean potential at the middle layers' cations, so they leave out surface states and confinement.", "the_film's_own_edges": {"r²SCAN+rVV10": {"top": {"ionisation_energy": 7.54, "electron_affinity": 3.39}, "bottom": {"ionisation_energy": 7.54, "electron_affinity": 3.39}, "gap": 4.15}, "one-shot HSE06": {"top": {"ionisation_energy": 8.28, "electron_affinity": 2.94}, "bottom": {"ionisation_energy": 8.28, "electron_affinity": 2.95}, "gap": 5.33}, "HSE06": {"top": {"ionisation_energy": 8.26, "electron_affinity": 3.04}, "bottom": {"ionisation_energy": 8.26, "electron_affinity": 3.04}, "gap": 5.21}}, "the_crystal's_edges": {"r²SCAN+rVV10": {"top": {"ionisation_energy": 7.78, "electron_affinity": 3.38}, "bottom": {"ionisation_energy": 7.78, "electron_affinity": 3.39}, "gap": 4.39}, "one-shot HSE06": {"top": {"ionisation_energy": 8.52, "electron_affinity": 2.93}, "bottom": {"ionisation_energy": 8.52, "electron_affinity": 2.93}, "gap": 5.59}, "HSE06": {"top": {"ionisation_energy": 8.51, "electron_affinity": 3.02}, "bottom": {"ionisation_energy": 8.52, "electron_affinity": 3.02}, "gap": 5.49}}}, "r²SCAN+rVV10_structure": {"about": "Coordinations are Hoppe's effective ones, with their weighted bond lengths. An anion's charge is Bader's, with its hydrogens'. A face's anions are those down to 1.2 Å under its outer layer of cations.", "space_group_within_0.05_A": "P2_1", "its_cut_leaves_two_like_faces": true, "the_crystal": {"coordination": 6.8, "bond_A": 2.126, "bader_charge_e": 2.66, "anions": ["4 O on 3 cations at 2.08 Å, -1.31 e", "4 O on 4 cations at 2.18 Å, -1.35 e"]}, "layers_of_cations_from_the_top": {"coordination": [5.3, 6.8, 6.8, 6.8, 6.8, 5.3], "bond_A": [2.076, 2.121, 2.126, 2.126, 2.121, 2.076], "bader_charge_e": [2.58, 2.65, 2.66, 2.66, 2.65, 2.58]}, "spacings_between_them_A": [2.244, 2.818, 2.281, 2.818, 2.244], "their_changes_from_the_crystal's_percent": [-1.8, 0.3, -0.2, 0.3, -1.8], "each_face's_anions_and_any_foreign_ones_inside": {"top": ["2 O on 2 cations at 1.97 Å, -1.22 e", "2 O on 4 cations at 2.22 Å, -1.38 e"], "bottom": ["2 O on 2 cations at 1.97 Å, -1.22 e", "2 O on 4 cations at 2.22 Å, -1.38 e"]}, "cell_A": [[5.131, 0.0, 0.0], [0.0, 5.189, 0.0], [0.0, 0.0, 28.5]], "fractional_positions": {"O": "0.8285 0.0526 0.7536; 0.6628 0.5511 0.7531; 0.2661 0.9908 0.6899; 0.2400 0.4861 0.6896; 0.7484 0.9663 0.6670; 0.7591 0.4635 0.6668; 0.1496 0.8761 0.6037; 0.3503 0.3744 0.6029; 0.8518 0.2428 0.5760; 0.6475 0.7416 0.5751; 0.2617 0.1485 0.5094; 0.2447 0.6445 0.5092; 0.7448 0.1319 0.4908; 0.7617 0.6279 0.4906; 0.1474 0.0349 0.4249; 0.3516 0.5339 0.4240; 0.8503 0.4024 0.3971; 0.6496 0.9007 0.3963; 0.2590 0.3134 0.3332; 0.2484 0.8106 0.3330; 0.7399 0.2906 0.3104; 0.7661 0.7860 0.3102; 0.1629 0.2258 0.2469; 0.3285 0.7242 0.2464", "Zr": "0.9335 0.7393 0.7193; 0.4545 0.7220 0.6389; 0.9603 0.8944 0.5401; 0.4603 0.8820 0.4599; 0.9545 0.0547 0.3611; 0.4335 0.0375 0.2807", "Hf": "0.5665 0.2396 0.7160; 0.0495 0.2212 0.6389; 0.5448 0.3950 0.5400; 0.0448 0.3815 0.4600; 0.5495 0.5556 0.3611; 0.0664 0.5372 0.2840"}}, "run_times": ["a crystal's r²SCAN+rVV10 relaxation in VASP, with steps from PET-MAD, 2 runs (12 atoms): 255 to 653 s each on 16 vCPUs (AMD EPYC, Intel Xeon).", "a search of the faces with the learned potential PET-MAD, 2 runs (36 atoms): 89 to 123 s each on 16 vCPUs (AMD EPYC, Intel Xeon).", "a film's r²SCAN+rVV10 relaxation in VASP, with steps from PET-MAD, 3 runs (36 atoms): 619 to 930 s each on 16 vCPUs (AMD EPYC, Intel Xeon).", "relaxations with the learned potential PET-MAD (36 atoms): 24 s on 8 vCPUs (AMD EPYC).", "a film's single points in VASP, in r²SCAN+rVV10, r²SCAN, PBEsol and the LDA, with Bader's charges by critic2 (36 atoms): 834 s on 16 vCPUs (AMD EPYC).", "a film's one-shot HSE06 single point in VASP, after one in r²SCAN+rVV10 (36 atoms): 381 s on 16 vCPUs (AMD EPYC).", "a film's HSE06 single point in VASP, after one in r²SCAN+rVV10 (36 atoms): 2,083 s on 32 vCPUs (AMD EPYC).", "a crystal's single points in VASP, in r²SCAN+rVV10, r²SCAN, PBEsol and the LDA, with Bader's charges by critic2, 2 runs (12 atoms): 163 to 189 s each on 8 vCPUs (AMD EPYC, Intel Xeon).", "a crystal's one-shot HSE06 single point in VASP, after one in r²SCAN+rVV10, 3 runs (12 atoms): 95 to 210 s each on 8 vCPUs (AMD EPYC, Intel Xeon).", "a crystal's HSE06 single point in VASP, after one in r²SCAN+rVV10, 2 runs (12 atoms): 523 to 694 s each on 16 vCPUs (Intel Xeon).", "a crystal's single points in VASP, in r²SCAN+rVV10, r²SCAN, PBEsol and the LDA, with Bader's charges by critic2 (12 atoms): 322 s on 16 vCPUs (AMD EPYC).", "a crystal's HSE06 single point in VASP, after one in r²SCAN+rVV10 (12 atoms): 929 s on 32 vCPUs (AMD EPYC)."]}